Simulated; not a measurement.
{"formula": "NbH", "space_group": "Cccm", "property": "Bader charges", "method": {"name": "r²SCAN, with Bader's analysis of the density", "program": "our DFT code", "known_error": "In our tests on over 100 crystals, our DFT code's and VASP's mean charges of an element differed by 0.01 e in the median, and by about 0.3 e at most, in perchlorates, where our DFT code's match a calculation with all the electrons."}, "notes": ["A Bader charge is not an oxidation state: in a salt it's usually smaller, and in an alloy it also counts how the atoms share the space.", "Our own script averages the atoms' charges, and gives any maximum of the density on a bond between two like atoms of a non-metal or metalloid to those atoms.", "Electrons between the atoms, as in an electride, count as an atom's unless the density has a maximum there."], "values": {"mean_charges_e": {"Nb": 0.73, "H": -0.73}, "mean_basin_volumes_Å3": {"Nb": 16.0, "H": 4.8}}, "structure": {"cell": {"a": 3.506, "b": 4.828, "c": 4.906}, "sites": [["Nb", "4e", 0.25, 0.25, 0], ["H", "4a", 0, 0, 0.25]], "relaxed_in": "r²SCAN", "starting_structure": "a calculated one from the Materials Cloud three-dimensional crystals database, as copied in the data set Massive Atomic Diversity"}, "ground_state": {"method": "r²SCAN", "program": "our DFT code", "energy_above_hull_meV_per_atom": 0, "magnetic_order": "none"}, "run_times": {"this_property": ["Our DFT code, r²SCAN single point with Bader charges (4 atoms, 5,324 k-points): 14 s on 4 vCPUs (AMD EPYC)."]}}